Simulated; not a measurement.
{"formula": "La2HfVN5", "space_group": "Cmc2_1", "property": "orbital make-up of the electronic states", "method": {"name": "r²SCAN, with Löwdin's projections of the states", "program": "our DFT code", "known_error": "In our tests on 61 crystals, our DFT code and VASP agreed within 0.05 eV on a centre and 1 point on a share nine times in ten, but another choice of orbitals often changes a share by 10 to 60% of itself, and typically moves a centre by 0.1 eV, or by 0.3 for an early metal's d and 0.7 for a metal's p."}, "notes": ["Our DFT code projects the states on free atoms' orbitals, made orthogonal by Löwdin's method, and our own script averages over energy, so counts and shares are approximate.", "A shell's centre is the mean energy of the middle 80% of its filled states, over all its element's atoms, and its marks are the means around their 10% and 90% points. Its count includes its share of the bonds, so a formally empty shell has one too.", "What a shell has below the lowest energy that is counted, as in the 2s bands of N, O and F, is left out, so its count can be short.", "Energies are from the valence-band top, and states are counted down to −12 eV. A shell may have gaps between its marks, so its centre is a mean and needn't be a level. Weight in a distant band can pull a mark far out, and the centre too.", "The shares of the highest filled and the lowest empty state are means over any states that are degenerate with them. Those within 0.3 eV can differ, since a flatter band nearby can outweigh that state.", "The rest of the states lies in shells that aren't named, such as most elements' outer s, or in no orbital, as between the atoms. Most metals' empty p shells aren't projected on, so their neighbours' counts and shares take in part of that weight.", "The d shell of La is wide enough to take in part of the neighbours' states, so its weight in the filled states can be too high.", "The f shell of La is empty in the free atom, so its count is mixed in from other states, and its weight in the filled states depends much on the projection.", "r²SCAN puts the empty f levels of La too low, so their share of the lowest empty states can be too high.", "These states are calculated without spin–orbit coupling, which would split Hf 5d.", "The remaining notes are on the crystal's structure and ground state.", "The gap in r²SCAN is typically 20 to 30% too narrow, by our tests."], "values": {"filled_shells": {"La 5d": {"electrons_per_atom": 1.4, "centre_eV": -2.26, "lower_mark_eV": -4.6, "upper_mark_eV": -0.8}, "La 4f": {"electrons_per_atom": 0.2, "centre_eV": -1.38, "lower_mark_eV": -3.4, "upper_mark_eV": -0.4}, "Hf 5d": {"electrons_per_atom": 2.1, "centre_eV": -2.45, "lower_mark_eV": -4.9, "upper_mark_eV": -1.0}, "V 3d": {"electrons_per_atom": 3.2, "centre_eV": -3.08, "lower_mark_eV": -4.1, "upper_mark_eV": -1.5}, "N 2p": {"electrons_per_atom": 4.0, "centre_eV": -2.07, "lower_mark_eV": -3.8, "upper_mark_eV": -0.6}}, "shares_within_0.3_eV_of_the_valence_band_top_percent": {"N 2p": 82, "La 5d": 6, "La 4f": 4, "Hf 5d": 3, "V 3d": 1, "the rest": 4}, "shares_within_0.3_eV_of_the_conduction_band_bottom_percent": {"La 5d": 60, "Hf 5d": 14, "V 3d": 9, "N 2p": 8, "La 4f": 4, "the rest": 5}, "shares_of_the_highest_filled_state_percent": {"N 2p": 85, "La 4f": 4, "Hf 5d": 3, "La 5d": 3, "V 3d": 1, "the rest": 3}, "shares_of_the_lowest_empty_state_percent": {"La 5d": 69, "Hf 5d": 18, "N 2p": 5, "La 4f": 3, "V 3d": 1, "the rest": 5}}, "structure": {"cell": {"a": 3.385, "b": 14.308, "c": 10.668}, "sites": [["La", "4a", 0, 0.1142, 0], ["La", "4a", 0, 0.136, 0.3448], ["Hf", "4a", 0, 0.2028, 0.6397], ["V", "4a", 0, 0.4494, 0.2416], ["N", "4a", 0, 0.0353, 0.6657], ["N", "4a", 0, 0.2929, 0.0132], ["N", "4a", 0, 0.3284, 0.2843], ["N", "4a", 0, 0.3432, 0.6653], ["N", "4a", 0, 0.4953, 0.8857]], "relaxed_in": "r²SCAN", "starting_structure": "a calculated one from the Alexandria database"}, "ground_state": {"method": "r²SCAN", "program": "our DFT code", "energy_above_hull_meV_per_atom": 23, "magnetic_order": "none"}, "run_times": {"this_property": ["Our DFT code, r²SCAN single point with density of states (18 atoms, 192 k-points, 1,734-point k-mesh for the density of states): 1.9 min on 16 vCPUs (AMD EPYC)."]}}